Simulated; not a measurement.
{"formula": "KSr2LaSe4", "space_group": "P2/m", "property": "orbital make-up of the electronic states", "method": {"name": "r²SCAN+rVV10, with Löwdin's projections of the states", "program": "our DFT code", "known_error": "In our tests on 61 crystals, our DFT code and VASP agreed within 0.05 eV on a centre and 1 point on a share nine times in ten, but another choice of orbitals often changes a share by 10 to 60% of itself, and typically moves a centre by 0.1 eV, or by 0.3 for an early metal's d and 0.7 for a metal's p."}, "notes": ["Our DFT code projects the states on free atoms' orbitals, made orthogonal by Löwdin's method, and our own script averages over energy, so counts and shares are approximate.", "A shell's centre is the mean energy of the middle 80% of its filled states, over all its element's atoms, and its marks are the means around their 10% and 90% points. Its count includes its share of the bonds, so a formally empty shell has one too.", "Energies are from the valence-band top, and states are counted down to −12 eV, or −17 for K 3p, La 5d and Se 4p. A shell may have gaps between its marks, so its centre is a mean and needn't be a level. Weight in a distant band can pull a mark far out, and the centre too.", "The shares of the highest filled and the lowest empty state are means over any states that are degenerate with them. Those within 0.3 eV can differ, since a flatter band nearby can outweigh that state.", "The rest of the states lies in shells that aren't named, such as most elements' outer s, or in no orbital, as between the atoms. Most metals' empty p shells aren't projected on, so their neighbours' counts and shares take in part of that weight.", "The empty d shell of Sr is projected on for the shares, and not for the counts.", "The d shells of Sr and La are wide enough to take in part of the neighbours' states, so their weight in the filled states can be too high.", "The f shell of La is empty in the free atom, so its count is mixed in from other states, and its weight in the filled states depends much on the projection.", "These states are calculated without spin–orbit coupling, which would split Se 4p.", "The remaining notes are on the crystal's structure and ground state.", "The gap in r²SCAN+rVV10 is typically 20 to 30% too narrow, by our tests."], "values": {"filled_shells": {"K 3p": {"electrons_per_atom": 6.0, "centre_eV": -12.51, "lower_mark_eV": -12.6, "upper_mark_eV": -11.9}, "La 5d": {"electrons_per_atom": 1.7, "centre_eV": null, "lower_mark_eV": null, "upper_mark_eV": -1.0}, "La 4f": {"electrons_per_atom": 0.2, "centre_eV": -1.03, "lower_mark_eV": -3.3, "upper_mark_eV": -0.4}, "Se 4p": {"electrons_per_atom": 5.2, "centre_eV": -1.34, "lower_mark_eV": -2.4, "upper_mark_eV": -0.5}}, "shares_within_0.3_eV_of_the_valence_band_top_percent": {"Se 4p": 91, "Sr 4d": 3, "La 5d": 2, "La 4f": 1, "the rest": 2}, "shares_within_0.3_eV_of_the_conduction_band_bottom_percent": {"La 5d": 59, "Sr 4d": 32, "Se 4p": 3, "La 4f": 2, "the rest": 3}, "shares_of_the_highest_filled_state_percent": {"Se 4p": 96, "La 4f": 3, "the rest": 2}, "shares_of_the_lowest_empty_state_percent": {"La 5d": 58, "Sr 4d": 37, "Se 4p": 1, "the rest": 3}}, "structure": {"cell": {"a": 7.594, "b": 4.429, "c": 7.675, "beta": 108.68}, "sites": [["K", "1a", 0, 0, 0], ["Sr", "1e", 0.5, 0.5, 0], ["Sr", "1g", 0.5, 0, 0.5], ["La", "1f", 0, 0.5, 0.5], ["Se", "2m", 0.2449, 0, 0.7378], ["Se", "2n", 0.2539, 0.5, 0.2684]], "relaxed_in": "r²SCAN+rVV10", "starting_structure": "a calculated one from the Alexandria database"}, "ground_state": {"method": "r²SCAN+rVV10", "program": "our DFT code", "energy_above_hull_meV_per_atom": 50, "magnetic_order": "none"}, "notes_on_the_results": {"notes": ["Part of La 5d lies far down, among the s bands, which pull its lower mark down to −10.4 eV, and can pull its centre too, which comes out at −2.56 eV, so neither is given as a value.", "The highest energy at which K 3p holds most of the states is −12.34 eV, and the next band begins 0.30 eV above that."]}, "run_times": {"this_property": ["Our DFT code, r²SCAN+rVV10 single point with density of states, 2 runs (8 atoms, 96 k-points, 832-point k-mesh for the density of states): 37 to 51 s each on 16 vCPUs (Intel Xeon).", "Of these, the runs added for the analysis of the shells (methods run: r²SCAN+rVV10) used 9.9 vCPU-minutes.", "Of these, the runs added for the analysis of the band edges (methods run: r²SCAN+rVV10) used 14 vCPU-minutes.", "A calculation may also rest on runs that weren't added for it."]}}